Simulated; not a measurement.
{"formula": "Cs2RbInP2", "space_group": "Ibam", "property": "point defect", "of": {"defect": "Ba on Rb's site"}, "method": {"name": "r²SCAN+rVV10 supercell at one k-point, searched from several starting structures in PBEsol, corrected for its size, and set against HSE06's band edges", "program": "VASP 6.6.1, with our DFT code for the band edges and the permittivity, and pydefect 0.10.1 for the correction"}, "notes": ["Charges from +1 to −3 were calculated, in a supercell of 48 atoms whose images lie 10.4 Å apart. There, at one mean-value k-point, away from Γ, VASP relaxed 19 defect structures with PBEsol, and then, with r²SCAN+rVV10, the best at each charge that the defect held. A relaxation stops, often at its first step in the second functional, once it is predicted to gain under 4 meV more in the first or 8 meV in the second, and that gain is counted. One that runs out of steps may have up to 50 meV left. The size correction (after Kumagai and Oba) uses a static permittivity of 9.5 to 14.1 by axis.", "Only the nearest neighbours are listed, so longer bonds may be left out.", "The remaining notes are on the crystal's structure and ground state.", "The gap in r²SCAN+rVV10 is typically 20 to 30% too narrow, by our tests."], "caution": "Some of these results are doubtful; see the notes after them.", "values": {"host_band_gap_eV": 1.55, "stable_charges": [1, 0], "transition_levels": [{"charges": "+1/0", "above_valence_band_eV": 1.53, "below_conduction_band_eV": 0.02, "kind": "shallow donor"}], "formation_energy_with_fermi_level_at_valence_band_top_eV": {"+1": -0.45, "0": 1.09}, "formation_energy_with_fermi_level_in_mid_gap_eV": 0.33, "growth_for_these_energies": {"favours_the_defect": "most", "chemical_potentials_from_elements_at_0_K_eV": {"Ba": -1.57, "Rb": -0.33}, "in_equilibrium_with": ["solid Cs₃InP₂ from the Materials Project", "solid Cs₂In₃ from the Materials Project", "solid Ba₃InP₃ (structure by analogy)", "solid Cs₆InP₃ (structure by analogy)"]}}, "structure": {"cell": {"a": 7.793, "b": 15.658, "c": 6.931}, "sites": [["Cs", "8j", 0.2345, 0.3218, 0], ["Rb", "4a", 0, 0, 0.25], ["In", "4b", 0.5, 0, 0.25], ["P", "8j", 0.1808, 0.5909, 0]], "relaxed_in": "r²SCAN+rVV10", "starting_structure": "a calculated one from the Alexandria database"}, "ground_state": {"method": "r²SCAN+rVV10", "program": "our DFT code", "energy_above_hull_meV_per_atom": 0, "magnetic_order": "none"}, "notes_on_the_results": {"notes": ["Aligned by the mean electrostatic potential, HSE06's valence-band top lies 0.30 eV below r²SCAN+rVV10's, and its conduction-band bottom 0.11 eV above r²SCAN+rVV10's, whose gap is 1.14 eV with the supercell's settings. Unless it is said below, a deep level stays put while those edges move, so its depth changes by that edge's shift.", "The level (+1/0) is shallow: no deeper state of its electron was found by a search that began in PBEsol, and a hydrogen-like model with a calculated band mass of 0.22 free-electron masses binds it by roughly 0.025 eV.", "At a charge of +1, it has 4 P at 3.22 Å, 2 Rb at 3.62 Å, 2 In at 3.85 Å and 4 Cs at 3.97 Å, where Rb had 4 P at 3.35 Å, 2 Rb at 3.47 Å, 4 Cs at 3.88 Å and 2 In at 3.90 Å.", "With the Fermi level at the valence-band top, the formation energy is 3.30 eV at a charge of −1 and 5.68 eV at −2. By these runs those charges are never stable, and in a larger cell the defect may not keep them.", "With the Fermi level less than 0.45 eV above the valence-band top its energy is below zero, so it would form until it had pushed the Fermi level back."], "on_the_method": {"known_error": "Twenty donors' levels were 0.15 eV from measured ones on average, but the seven deeper than 0.1 eV were 0.4 off and the worst 1.4; formation energies were 0.5 eV off for Schottky and Frenkel pairs, nearly all in halides, and a like calculation of neutral oxygen vacancies was 0.8 eV off."}}, "run_times": {"this_property": ["Our DFT code, r²SCAN single point, 2 runs (12 atoms): 11 s (24 k-points) and 16 s (96 k-points) on 4 vCPUs (Intel Xeon).", "Our DFT code, r²SCAN single point with band energies, 3 runs (12 atoms): from 14 s (48 k-points, bands at 4 k-points) to 22 s (24 k-points, bands at 30 k-points) on 4 vCPUs (Intel Xeon), summing to 52 s.", "Our DFT code, HSE06 single point with band energies (12 atoms, 32 k-points, bands at 2 k-points): 1.7 min on 16 vCPUs (AMD EPYC).", "Our DFT code, r²SCAN DFPT Γ-point phonons, permittivity and Born charges with their ground state (12 atoms, 48 k-points, further k-points of its own for the field's response): 43 s on 16 vCPUs (AMD EPYC).", "pydefect, finite-size charge corrections, 28 runs: 2 to 5 s each on 4 vCPUs, summing to 92 s.", "Its runs, timed or not, include those on the perfect crystal, and any on an element, but not those behind its hull of competing phases."]}}